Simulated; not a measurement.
{"material": "amorphous SiO₂/largely crystalline HfO₂ with an oxide layer of 50% Sn and 50% Sr", "family": "dipole layers between amorphous silica and largely crystalline hafnia", "design": {"dopant": "Sr", "codopant": "Sn", "share": 50}, "added_cations_1e14_per_cm2": {"Sn": 3.63, "Sr": 3.63}, "method": "Learned potentials made this structure. NEP89 quenched the two films, and PET-MAD relaxed them, and then, with every mass set to 25 u, melted the middle of the stack at 5000 K, held it at 3200 K for 4.5 ps, cooled it to 1400 K in 9 ps and then to 100 K, and relaxed it. r²SCAN at 500 eV (PAW, Γ point, dipole correction) then relaxed it for up to 12 steps, towards 0.12 eV/Å. Atoms tagged 0 stayed where the potentials put them, and those tagged 2 moved as one body. The undoped stacks' and crystalline oxides' values were calculated beforehand in the DFT code, with the same PAW files. A threshold shift is the vacuum step of a blank, which is the same stack with a layer of HfO₂, less this stack's.", "check_against_measurements": "This method missed its check: for six elements, differences between mean shifts were 0.32 V off, where 0.25 was allowed and predicting no change gives 0.44. That supports a large change's direction, and not its size. The other quantities are unchecked. No measured shift was compared for Sn. Measured with Sr alone, in other stacks: the most negative of five caps of unknown dose (Kirsch et al., Applied Physics Letters, 2008), whose shifts were 0.25 to 0.6 V in size (Sivasubramani et al., VLSI Symposium 2007).", "limits": "There is no silicon channel, gate metal or fixed charge, and the layer was put at the interface by hand. The potentials have no explicit long-range electrostatics. PET-MAD's energies favour large dipoles more than r²SCAN's do, so it probably exaggerates differences between layers. The slab's free faces can set its gap. The melt's height is fixed by an assumed volume for each oxide, which the added thickness mostly repeats.", "note": "This is one small glass. Its step scatters from glass to glass by 0.6 to 1.2 V, depending on the layer, so only the mean of many is a prediction. A state's shares are as the DFT code divides it among the atoms, and another division would give other shares.", "zero_of_the_shifts": "The blank only adds HfO₂ to HfO₂, which should shift nothing, yet its vacuum step lies 0.26 ± 0.05 V from that of the stack with no layer, for an unknown cause. So the zero of these shifts is unsure by about that much, and those from the blank were mostly more negative than the measured ones.", "threshold_shift_of_all_cells_V": {"mean": -0.624, "standard_error": 0.077, "cells": 123, "mean_from_the_stack_with_no_layer": -0.378}, "r2SCAN": {"vacuum_step_hafnia_less_silica_eV": -2.013, "slab_gap_eV": 2.473, "highest_filled_state_shares": {"Si": 0.04, "O": 0.95, "Hf": 0.0, "Sn": 0.0, "Sr": 0.02}, "lowest_empty_state_shares": {"Si": 0.03, "O": 0.56, "Hf": 0.04, "Sn": 0.35, "Sr": 0.02}, "threshold_shift_V": 0.772, "largest_force_left_eV_per_angstrom": 0.088, "dopants": {"Sn": {"effective_coordination_number": 4.87, "oxygen_bond_angstrom": 2.029, "share_of_its_oxygens_on_Si": 0.47, "share_of_its_oxygens_on_Hf": 0.35}, "Sr": {"effective_coordination_number": 5.94, "oxygen_bond_angstrom": 2.557, "share_of_its_oxygens_on_Si": 0.55, "share_of_its_oxygens_on_Hf": 0.32}}, "Si_O_Si_bridges": 43, "oxygens_on_one_Si": 10, "O_O_bonds": 0}, "structure_from_the_learned_potentials": {"cell_angstrom": [10.5, 10.5, 29.0], "elements": "Si Si O O O O Si Si O Si Si Si O O Si O O O O O Si Si Si O Si Si O O Si Si O Si O O O O O Si Si O O O O O O O O O O O Si O Si O O O Si O O O Si O O O O O O O O Si Si O O O O O Hf Hf Hf O O O Hf O O O O O Hf O Hf O Hf O O O O Hf O O Hf O Hf Hf Hf O O Hf Hf O Hf O O O O O Hf O O O O O Hf Hf Hf O Hf O Hf O O O O O O Hf O O O O O Hf O Hf Sn O O Sr O Sn O O O Sr O Sn Sr O O Sr Sn O O O", "tags": "11101110100010000010101010011111000100001110011001001010010111100110010111211111121212222121212112221222111211222212111221212112221111222222112111111111111111111111", "positions_angstrom": [[0.126, 1.6, 14.179], [8.11, 1.063, 9.103], [2.312, 5.884, 9.563], [2.651, 1.291, 7.124], [1.071, 2.95, 14.112], [7.86, 10.141, 12.156], [3.983, 8.81, 12.426], [8.625, 1.405, 6.015], [8.137, 7.574, 12.519], [2.862, 2.906, 7.055], [1.826, 6.92, 8.408], [10.411, 3.842, 5.965], [3.406, 7.504, 13.234], [6.499, 3.457, 7.288], [7.624, 4.631, 7.332], [4.256, 3.054, 6.133], [7.015, 5.874, 6.508], [8.949, 10.359, 5.592], [5.656, 8.723, 12.4], [7.37, 8.236, 5.466], [9.43, 10.476, 11.626], [3.783, 0.12, 7.162], [2.554, 4.308, 9.86], [3.461, 9.398, 6.131], [7.158, 8.648, 11.782], [7.291, 8.768, 8.673], [8.755, 1.414, 7.658], [10.101, 6.437, 10.95], [10.388, 4.829, 11.084], [7.598, 3.936, 10.189], [10.176, 1.045, 12.646], [3.464, 6.23, 14.206], [2.096, 7.242, 5.262], [6.136, 8.044, 7.783], [7.091, 1.838, 5.529], [0.568, 4.727, 12.523], [9.135, 4.276, 6.878], [0.604, 6.722, 5.749], [6.324, 7.329, 6.319], [3.176, 3.6, 8.513], [3.148, 1.982, 16.503], [2.729, 9.512, 16.479], [7.404, 2.383, 9.72], [7.843, 4.937, 8.896], [9.776, 2.42, 5.383], [7.278, 8.225, 10.206], [1.592, 8.373, 9.092], [1.421, 3.504, 6.548], [3.222, 7.095, 7.584], [8.977, 4.043, 11.045], [3.409, 7.758, 6.106], [8.639, 8.682, 7.714], [9.804, 7.529, 12.176], [4.869, 7.239, 5.597], [3.501, 8.748, 10.904], [10.0, 7.893, 5.484], [8.78, 8.806, 6.065], [1.861, 0.264, 10.289], [7.026, 10.352, 8.921], [6.312, 4.303, 11.098], [0.762, 4.58, 14.089], [2.064, 5.438, 14.582], [0.948, 3.942, 10.166], [5.224, 0.85, 6.937], [3.758, 9.966, 8.623], [6.778, 3.4, 13.922], [3.436, 3.822, 11.153], [0.204, 5.249, 5.128], [0.657, 6.54, 7.366], [2.614, 9.507, 9.729], [5.748, 2.313, 6.416], [9.269, 0.628, 10.161], [3.464, 4.354, 18.075], [6.216, 2.449, 20.198], [7.927, 2.446, 23.866], [8.808, 0.808, 18.114], [7.582, 5.715, 18.303], [4.796, 4.184, 19.708], [4.889, 7.731, 19.716], [4.077, 6.688, 15.658], [5.02, 10.066, 15.437], [2.677, 5.95, 23.86], [9.936, 7.644, 19.72], [10.368, 2.448, 23.809], [1.186, 0.689, 18.252], [7.929, 5.944, 23.861], [2.67, 9.449, 23.864], [10.322, 7.701, 21.852], [9.073, 7.697, 23.439], [8.953, 5.837, 19.908], [6.486, 9.445, 22.339], [1.021, 2.471, 20.133], [9.074, 0.694, 23.441], [0.972, 5.922, 20.216], [7.599, 4.192, 22.05], [5.881, 8.147, 17.88], [8.98, 9.439, 19.743], [3.82, 0.696, 23.439], [5.072, 0.695, 21.854], [7.602, 0.693, 22.053], [2.218, 2.543, 18.231], [5.073, 7.694, 21.852], [3.82, 7.698, 23.436], [3.823, 4.197, 23.441], [10.125, 0.712, 19.699], [6.161, 9.373, 20.231], [0.983, 4.222, 18.181], [1.237, 5.95, 22.333], [7.642, 9.522, 18.05], [6.212, 6.108, 19.975], [6.487, 5.944, 22.338], [7.6, 7.697, 22.051], [5.072, 4.196, 21.856], [10.324, 0.696, 21.853], [0.953, 9.386, 20.182], [10.369, 5.949, 23.806], [2.213, 5.915, 18.644], [6.228, 0.642, 18.219], [3.751, 2.281, 19.521], [2.35, 7.701, 22.045], [2.352, 0.7, 22.048], [3.68, 9.68, 19.483], [6.486, 2.442, 22.339], [7.516, 2.368, 18.45], [1.234, 9.45, 22.334], [8.966, 2.41, 20.03], [5.035, 0.655, 19.792], [10.364, 9.45, 23.809], [1.237, 2.449, 22.336], [2.675, 2.449, 23.865], [8.521, 7.549, 18.115], [8.747, 4.054, 18.129], [6.134, 4.165, 18.265], [7.12, 2.543, 16.436], [5.111, 9.445, 23.807], [9.074, 4.194, 23.437], [5.117, 2.445, 23.813], [5.119, 5.949, 23.812], [7.922, 9.446, 23.872], [2.351, 4.199, 22.05], [3.68, 5.948, 20.052], [10.097, 4.1, 19.731], [10.323, 4.195, 21.851], [2.016, 9.305, 18.406], [8.211, 3.809, 15.307], [3.416, 10.145, 13.164], [7.952, 9.433, 16.162], [9.197, 7.393, 15.519], [3.394, 7.582, 18.168], [4.47, 8.439, 16.469], [9.948, 4.841, 15.014], [4.25, 2.222, 13.693], [10.13, 9.028, 11.569], [2.269, 1.719, 11.927], [1.203, 0.529, 14.701], [5.177, 3.657, 12.583], [4.92, 3.801, 15.97], [4.53, 5.128, 13.724], [10.49, 7.265, 13.564], [7.072, 0.671, 14.686], [3.213, 0.537, 15.039], [0.828, 7.588, 18.184], [9.251, 1.993, 14.91], [7.55, 5.532, 16.225]]}, "structure_after_r2SCAN": {"cell_angstrom": [10.5, 10.5, 29.0], "elements": "Si Si O O O O Si Si O Si Si Si O O Si O O O O O Si Si Si O Si Si O O Si Si O Si O O O O O Si Si O O O O O O O O O O O Si O Si O O O Si O O O Si O O O O O O O O Si Si O O O O O Hf Hf Hf O O O Hf O O O O O Hf O Hf O Hf O O O O Hf O O Hf O Hf Hf Hf O O Hf Hf O Hf O O O O O Hf O O O O O Hf Hf Hf O Hf O Hf O O O O O O Hf O O O O O Hf O Hf Sn O O Sr O Sn O O O Sr O Sn Sr O O Sr Sn O O O", "tags": "11101110100010000010101010011111000100001110011001001010010111100110010111211111121212222121212112221222111211222212111221212112221111222222112111111111111111111111", "positions_angstrom": [[0.092, 1.436, 14.076], [8.116, 1.047, 9.085], [2.287, 5.884, 9.571], [2.651, 1.291, 7.124], [1.024, 2.798, 14.048], [7.884, 10.02, 12.072], [3.997, 8.641, 12.295], [8.625, 1.405, 6.015], [8.178, 7.463, 12.473], [2.862, 2.906, 7.055], [1.826, 6.92, 8.408], [10.411, 3.842, 5.965], [3.41, 7.338, 13.1], [6.499, 3.457, 7.288], [7.624, 4.631, 7.332], [4.256, 3.054, 6.133], [7.015, 5.874, 6.508], [8.949, 10.359, 5.592], [5.678, 8.591, 12.343], [7.37, 8.236, 5.466], [9.451, 10.368, 11.525], [3.783, 0.12, 7.162], [2.506, 4.3, 9.813], [3.461, 9.398, 6.131], [7.184, 8.528, 11.734], [7.291, 8.768, 8.673], [8.755, 1.414, 7.658], [10.091, 6.33, 10.841], [10.361, 4.725, 10.966], [7.575, 3.904, 10.144], [10.17, 0.938, 12.535], [3.428, 6.015, 14.009], [2.096, 7.242, 5.262], [6.136, 8.044, 7.783], [7.091, 1.838, 5.529], [0.632, 4.538, 12.356], [9.135, 4.276, 6.878], [0.604, 6.722, 5.749], [6.324, 7.329, 6.319], [3.176, 3.6, 8.513], [3.152, 1.657, 16.251], [2.649, 9.164, 16.153], [7.388, 2.343, 9.713], [7.843, 4.937, 8.896], [9.776, 2.42, 5.383], [7.313, 8.148, 10.165], [1.563, 8.371, 9.058], [1.421, 3.504, 6.548], [3.222, 7.095, 7.584], [8.939, 3.967, 11.029], [3.409, 7.758, 6.106], [8.639, 8.682, 7.714], [9.848, 7.416, 12.062], [4.869, 7.239, 5.597], [3.554, 8.594, 10.767], [10.0, 7.893, 5.484], [8.78, 8.806, 6.065], [1.861, 0.167, 10.323], [7.026, 10.352, 8.921], [6.24, 4.304, 10.952], [0.708, 4.422, 13.937], [2.025, 5.256, 14.441], [0.893, 3.894, 9.985], [5.224, 0.85, 6.937], [3.758, 9.966, 8.623], [6.797, 3.182, 13.6], [3.368, 3.775, 11.092], [0.204, 5.249, 5.128], [0.657, 6.54, 7.366], [2.623, 9.452, 9.7], [5.748, 2.313, 6.416], [9.292, 0.565, 10.092], [3.362, 4.011, 17.74], [6.12, 2.095, 19.842], [7.823, 2.097, 23.5], [8.715, 0.477, 17.762], [7.47, 5.406, 17.98], [4.68, 3.835, 19.364], [4.789, 7.385, 19.384], [4.096, 6.386, 15.455], [4.962, 9.779, 15.21], [2.574, 5.602, 23.494], [9.848, 7.305, 19.353], [10.265, 2.1, 23.443], [1.099, 0.351, 17.902], [7.825, 5.596, 23.495], [2.567, 9.101, 23.497], [10.219, 7.353, 21.486], [8.97, 7.349, 23.073], [8.85, 5.498, 19.558], [6.383, 9.097, 21.972], [0.924, 2.136, 19.773], [8.971, 0.346, 23.075], [0.869, 5.577, 19.848], [7.496, 3.844, 21.683], [5.818, 7.786, 17.574], [8.899, 9.108, 19.396], [3.717, 0.348, 23.073], [4.969, 0.347, 21.488], [7.498, 0.345, 21.687], [2.121, 2.214, 17.912], [4.97, 7.346, 21.486], [3.717, 7.35, 23.07], [3.72, 3.849, 23.074], [10.032, 0.379, 19.329], [6.067, 9.037, 19.876], [0.882, 3.882, 17.814], [1.134, 5.602, 21.967], [7.548, 9.195, 17.724], [6.116, 5.784, 19.647], [6.383, 5.596, 21.972], [7.497, 7.348, 21.685], [4.969, 3.847, 21.49], [10.221, 0.348, 21.487], [0.86, 9.039, 19.828], [10.266, 5.601, 23.44], [2.122, 5.582, 18.284], [6.131, 0.304, 17.867], [3.648, 1.942, 19.198], [2.247, 7.352, 21.678], [2.248, 0.351, 21.681], [3.586, 9.353, 19.123], [6.382, 2.094, 21.973], [7.412, 2.034, 18.103], [1.131, 9.102, 21.968], [8.873, 2.085, 19.665], [4.936, 0.316, 19.435], [10.261, 9.102, 23.442], [1.134, 2.1, 21.97], [2.572, 2.101, 23.498], [8.441, 7.222, 17.761], [8.646, 3.735, 17.75], [6.036, 3.844, 17.958], [6.98, 2.265, 16.12], [5.008, 9.097, 23.44], [8.97, 3.845, 23.07], [5.014, 2.097, 23.446], [5.016, 5.601, 23.446], [7.819, 9.097, 23.505], [2.248, 3.85, 21.683], [3.571, 5.599, 19.708], [9.997, 3.773, 19.355], [10.22, 3.846, 21.484], [1.918, 8.964, 18.066], [8.131, 3.549, 15.061], [3.375, 9.976, 12.978], [7.806, 9.14, 15.835], [8.928, 7.108, 15.13], [3.305, 7.255, 17.855], [4.417, 8.154, 16.194], [9.826, 4.671, 14.753], [4.251, 2.056, 13.434], [10.134, 8.915, 11.462], [2.202, 1.718, 11.86], [1.147, 0.339, 14.562], [5.152, 3.49, 12.359], [4.831, 3.545, 15.672], [4.483, 4.932, 13.498], [10.564, 7.111, 13.421], [6.965, 0.447, 14.406], [3.147, 0.229, 14.839], [0.747, 7.253, 17.836], [9.209, 1.785, 14.805], [7.373, 5.237, 15.92]]}, "run_times": ["melt and quench of 2 cells with the learned potential PET-MAD, 64 runs (164 atoms): 2,154 to 6,388 s each on 4 vCPUs (AMD EPYC, Intel Xeon).", "r²SCAN relaxation, 127 runs (164 atoms): 113 to 1,072 s each on 16 vCPUs (AMD EPYC, Intel Xeon).", "HSE06 single point, 3 runs (164 atoms): 432 to 1,224 s each on 16 vCPUs (AMD EPYC, Intel Xeon)."]}